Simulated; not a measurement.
{"formula": "VNiP", "space_group": "Pnma", "property": "a calculation that gave no result", "of": {"calculation": "a search for hops corrected by DFT", "settings": {"ion": "Ni", "by": "interstitial", "directions": 3}}, "method": {"name": "a search for hops corrected by DFT, for the crystal as relaxed in r²SCAN", "program": "UPET 0.3.1, and the DFT code"}, "caution": "Some of these results are doubtful; see the notes after them.", "structure": {"cell": {"a": 5.85, "b": 3.515, "c": 6.807}, "sites": [["V", "4c", 0.0273, 0.25, 0.1686], ["Ni", "4c", 0.1437, 0.25, 0.5649], ["P", "4c", 0.2654, 0.25, 0.8748]], "relaxed_in": "r²SCAN", "starting_structure": "a calculated one from the Materials Project"}, "ground_state": {"method": "r²SCAN", "program": "dft", "energy_above_hull_meV_per_atom": 0, "magnetic_order": "antiferromagnetic"}, "notes_on_the_results": {"notes": ["Those differ slightly, which adds to the error of any difference between the runs, and can by itself fail a check.", "No barrier is given for interstitial Ni in all three directions, since DFT didn't settle the saddle in 10 steps from the learned potential's structure. The search ran in the learned potential PET-OMat, in a supercell of 96 atoms that repeats every 9.1 Å, with the crystal's lattice held. The interstitial is neutral, since the crystal is a metal. As the potential relaxes it, without DFT, the interstitial can rest in several forms. Form A is at (0.11, 0.75, 0.17), with 2 P at 2.02 to 2.20 Å, 3 V at 2.19 to 2.52 Å and 2 Ni at 2.14 to 2.41 Å. Form B, which is 0.45 eV higher, is at (0.26, 0.25, 0.31), with 2 P at 2.06 Å, 2 V at 2.13 Å and 3 Ni at 2.20 to 2.49 Å. Form C, which is 0.58 eV higher, is at (0.30, 0.19, 0.20), with 2 V at 2.10 Å, 3 P at 2.12 to 2.37 Å and 2 Ni at 2.16 to 2.33 Å. Energies are counted from the interstitial's lowest form, and the potential's values, with the same correction for the cell's size, are in brackets. Those values, all of the potential's other figures below and the lengths of the hops come from structures that the potential relaxed and DFT didn't. The interstitial's hops calculated in r²SCAN are one from form B to form C, of 0.81 Å, with its saddle at 0.59 eV (0.67); one from form C to form C, in which 2 atoms move together, by 2.19 and 1.83 Å, at 0.69 eV (0.66); one from form A to form B, in which 2 atoms move together, by 2.31 and 1.87 Å, at 0.77 eV (0.71); one from form A to form A, in which 2 atoms move together, by 2.31 and 1.64 Å, at 0.92 eV (0.73); one from form A to form C, in which 2 atoms move together, by 2.69 and 1.64 Å, at 0.96 eV (0.99); one from form A to form A, of 3.12 Å, at 1.00 eV (0.94); one from form A to form B, of 2.63 Å, at 1.01 eV (0.92); one from form A to form C, in which 2 atoms move together, by 2.31 and 1.83 Å, at 1.03 eV (1.05); one from form A to form A, in which 2 atoms move together, by 3.18 and 1.64 Å, at 1.03 eV (1.05); one from form A to form C, of 2.54 Å, at 1.03 eV (0.91). DFT's steps broke off before they had settled the saddle at 1.03 eV, so that energy is only the last step's, and is no result. The potential's own energies, on structures that it relaxed and DFT didn't, give 0.91 eV. Taken as they stand, DFT's give a path in all three directions at 0.96 eV, which includes +0.05 eV for the cell's size, from structures that the potential relaxed and DFT didn't. That figure comes from a run that broke down, so it is no result. As the potential relaxes it, form C has equivalent places 0.4 Å apart, which the search counts as one. No saddle was sought for the step between them, so if the path needs that step, the barrier may be higher. In the supercell the potential has 0.70 eV for the saddle that limits its own easiest path, and on the same structures, with no atom moved, a second potential, MACE-MPA-0, has 0.57 eV.", "The remaining notes are on the crystal's structure and ground state.", "Only some starts reach its moments, and DFT often gives such a metal moments that the real one lacks, so this one's may not be real."]}, "run_times": {"this_calculation": ["The learned potential PET-OMat, relaxations and nudged elastic bands for an interstitial's hops, then single points of the smaller cell in MACE-MPA-0 (97 atoms, at least 32 paths, minima and saddles relaxed again with 289 atoms): 3.0 h on 16 vCPUs (AMD EPYC).", "The learned potential PET-OMat, finite-difference Hessian to precondition DFT's steps, 11 runs (97 atoms): 54 s to 1.9 min each on 4 vCPUs, summing to 16 min.", "r²SCAN single point, 4 runs (97 atoms, 63 k-points, spin-polarised): 74 min to 1.7 h each on 32 vCPUs (AMD EPYC), summing to 5.5 h.", "r²SCAN single point, 38 runs (97 atoms, 63 k-points, spin-polarised): 5.4 to 26 min each on 16 vCPUs, summing to 7.0 h.", "Together these used 338 vCPU-hours."]}}